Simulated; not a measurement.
{"formula": "Na2CmF6", "space_group": "P-3", "property": "effective masses", "method": {"name": "r²SCAN without spin–orbit coupling or phonons, as the bare bands' conductivity masses, averaged over each edge's carriers at 300 K", "program": "The DFT code and BoltzTraP2 26.3.1"}, "notes": ["A carrier's mass is the harmonic mean over directions.", "The distance to the next band is the least at one k-point, among the states within 0.1 eV of the edge.", "A density-of-states mass is that of one band with both spins which would hold as many carriers.", "The moments are held in their order, which a real crystal may have lost at 300 K. Another order, even of nearly the same energy, can halve or double a heavy mass.", "In reality an actinide's 5f bands are much changed by spin–orbit coupling and by correlation, which are left out, so the figures for any edge that is made of them are only a rough guide.", "Coordinates of k are in the reciprocal axes of the conventional cell.", "The remaining notes are on the crystal's structure and ground state.", "Nearly all the compounds of Cm from which the hull is built are copies of like elements' compounds, so a missing competing phase is likelier than usual.", "A partly filled 5f shell has several states in r²SCAN, and a calculation can end in one that is up to 0.1 eV per atom above the lowest, with another gap and another ranking of the magnetic orders.", "The ground state's moments on curium are the spins alone, without the orbital moments that spin–orbit coupling brings. The real moments on curium, and their order, may be quite different, or they may vanish.", "r²SCAN puts the filled 5f levels of curium too high and the empty ones too low, so the real gap may be much wider than r²SCAN's, as it was by 1.5 to 2 eV in our tests of three dioxides.", "r²SCAN can choose the wrong magnetic order, or give one to a crystal that really has none."], "caution": "Some of these results are doubtful; see the notes after them.", "values": {"electron_mass_mₑ": 8.1, "electron_masses_by_direction_mₑ": {"in the ab plane": 7.2, "along c": 11}, "electron_density_of_states_mass_mₑ": 4.4, "effective_density_of_conduction_states_at_300_K_per_cm3": 2.3e+20, "conduction_bottom_at": "A", "distance_to_the_next_conduction_band_of_its_spin_eV": 0.07, "distance_to_the_conduction_bottom_of_the_other_spin_eV": 3.07, "hole_mass_mₑ": 8.8, "hole_masses_by_direction_mₑ": {"in the ab plane": 9.3, "along c": 7.8}, "hole_density_of_states_mass_mₑ": 6.3, "effective_density_of_valence_states_at_300_K_per_cm3": 4e+20, "valence_top_at": "near k = (0.67, −0.33, 0.17)", "distance_to_the_next_valence_band_of_its_spin_eV": 0.0, "distance_to_the_valence_top_of_the_other_spin_eV": 0.73}, "structure": {"cell": {"a": 6.021, "c": 7.085}, "sites": [["Na", "1a", 0, 0, 0], ["Na", "1b", 0, 0, 0.5], ["Na", "2d", "1/3", "2/3", 0.1335], ["Cm", "2d", "1/3", "2/3", 0.6474], ["F", "6g", 0.0723, 0.3879, 0.391], ["F", "6g", 0.0847, 0.3781, 0.8529]], "relaxed_in": "r²SCAN", "starting_structure": "a guess, made by putting other elements into another crystal's structure, with its cell estimated from like compounds, by learned potentials and a fit to DFT's volumes"}, "ground_state": {"method": "r²SCAN", "program": "dft", "energy_above_hull_meV_per_atom": 0, "magnetic_order": "ferromagnetic"}, "notes_on_the_results": {"notes": ["The gap of these bands, 0.26 eV, is well under HSE06's, 2.03, so their edges may be other states than the real ones, or have other shapes."], "on_the_method": {"known_error": "We have no test on magnets or on bands as narrow as its electrons' and holes', whose masses depend strongly on the functional, and whose real carriers often hop as small polarons."}}, "run_times": {"this_property": ["r²SCAN single point with band energies, 5 runs (18 atoms, 192 k-points, spin-polarised): from 33 s (bands at 1 k-point) to 77 s (bands at 320 k-points) on 16 vCPUs, summing to 4.0 min.", "BoltzTraP2, band interpolation and Boltzmann transport (18 atoms, 10 bands, 196 irreducible k-points): 6 s on 4 vCPUs (AMD EPYC).", "Together these used 65 vCPU-minutes."]}}